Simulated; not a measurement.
{"formula": "LaZnIn5", "space_group": "P4/mmm", "property": "plasma frequency and Fermi velocity", "method": {"name": "r²SCAN", "program": "The DFT code and BoltzTraP2 26.3.1", "known_error": "In our tests on 28 metals, its plasma frequencies missed the measured ones by 13% in the median and were mostly too high, most of all in the magnets Fe and FeSn, at 1.7 and 2.6 times the measured."}, "notes": ["BoltzTraP2 interpolated the bands from 1887 irreducible k-points. The sums over the Fermi surface are at 300 K, without spin–orbit coupling. The plasma frequency is Drude's, unscreened. All electrons are taken to have one mean free path λ, which isn't calculated. Correlations that make electrons heavier are left out."], "structure": {"cell": {"a": 4.865, "c": 7.593}, "sites": [["La", "1a", 0, 0, 0], ["Zn", "1b", 0, 0, 0.5], ["In", "1c", 0.5, 0.5, 0], ["In", "4i", 0, 0.5, 0.3011]], "relaxed_in": "r²SCAN", "starting_structure": "a calculated one from the Alexandria database"}, "values": {"plasma_frequency_eV": 5.58, "rms_fermi_velocity_1e5_m_per_s": 9.15, "resistivity_times_mean_free_path_1e-16_ohm_m2": 15.6, "lowest_plasma_frequency_eV": 5.41, "highest_plasma_frequency_eV": 5.66, "resistivity_times_mean_free_path_along_best_axis_1e-16_ohm_m2": 14.9, "resistivity_times_mean_free_path_along_worst_axis_1e-16_ohm_m2": 16.0}, "ground_state": {"method": "r²SCAN", "program": "dft", "energy_above_hull_meV_per_atom": 37, "magnetic_order": "none"}, "notes_on_the_results": {"notes": ["The plasma frequency is 5.66 eV in the ab plane and 5.41 along c, with a root mean square of 5.58. On their own k-mesh, these sums have 0.36 states per eV and atom at the Fermi level.", "The resistivity times λ is 16.0 × 10⁻¹⁶ Ω m² in the ab plane and 14.9 along c, with a harmonic mean of 15.6."]}, "run_times": {"this_property": ["r²SCAN single point with band energies, 2 runs (7 atoms, 256 k-points): 13 s (bands at 50 k-points) and 14 s (bands at 126 k-points) on 4 vCPUs (AMD EPYC).", "r²SCAN single point with band energies, 7 runs (7 atoms, 256 k-points): from 7 s (bands at 288 k-points) to 33 s (bands at 1,887 k-points) on 16 vCPUs (AMD EPYC), summing to 1.7 min.", "BoltzTraP2, band interpolation and Boltzmann transport, 5 runs (7 atoms, 4 bands): from 8 s (50 irreducible k-points) to 31 s (1,887 irreducible k-points) on 4 vCPUs (AMD EPYC), summing to 70 s.", "Together these used 33 vCPU-minutes."]}}